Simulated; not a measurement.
{"formula": "Li6Ho(BO3)3", "space_group": "P2_1/c", "property": "point defect", "of": {"defect": "interstitial H"}, "method": {"name": "r²SCAN supercell at one k-point, searched from several starting structures in PBEsol, corrected for its size, and set against HSE06's band edges", "program": "VASP 6.6.1, with our DFT code for the band edges and the permittivity, and pydefect 0.10.1 for the correction", "known_error": "Hydrogen's levels were 0.07 eV from measured ones on average in eight semiconductors, though in wide gaps it came out deep where a shallow state is also seen; formation energies were 0.5 eV off for Schottky and Frenkel pairs, nearly all in halides, and a like calculation of neutral oxygen vacancies was 0.8 eV off."}, "notes": ["Charges from +1 to −1 were calculated, in a supercell of 228 atoms whose images lie 10.9 Å apart. There, at one mean-value k-point, away from Γ, VASP relaxed eleven defect structures with PBEsol, and then, with r²SCAN, the best at each charge that the defect held. A relaxation stops, often at its first step in the second functional, once it is predicted to gain under 4 meV more in the first or 8 meV in the second, and that gain is counted. One that runs out of steps may have up to 50 meV left. The size correction (after Kumagai and Oba) uses a static permittivity of 6.9 to 9.0 by axis.", "Aligned by the mean electrostatic potential, HSE06's valence-band top lies 0.84 eV below r²SCAN's, and its conduction-band bottom 0.33 eV above r²SCAN's, whose gap is 5.42 eV with the supercell's settings. The 4f electrons of Ho are held in the core, so any band edge, level or trapping that they would bring is left out. Unless it is said below, a deep level stays put while those edges move, so its depth changes by that edge's shift.", "Only its likeliest places were calculated, so a lower one may have been missed. Only the nearest neighbours are listed, so longer bonds may be left out. HSE06 often makes so wide a gap too narrow, by a few tenths of an eV or, in the widest, by over 2 eV, so levels may lie further from one edge or both than is given, and one just inside the true gap may be missed. The edges' error also passes into the formation energies of charged states, and of those with a shallow or localised carrier.", "The remaining notes are on the crystal's structure and ground state.", "Ho is calculated as trivalent, with its 4f electrons held in the core, so their moment and levels are left out. Its PAW file is pslibrary's, regenerated with an added f projector that was set by agreement with VASP.", "The gap in r²SCAN is usually too narrow, but the 4f levels that are left out, above all Pr's and Tb's, can really lie inside a wide gap, and make the real one narrower still."], "structure": {"cell": {"a": 7.144, "b": 16.285, "c": 6.611, "beta": 105.28}, "sites": [["Li", "4e", 0.0459, 0.03, 0.1705], ["Li", "4e", 0.0609, 0.7049, 0.0457], ["Li", "4e", 0.1936, 0.5347, 0.0557], ["Li", "4e", 0.2154, 0.2058, 0.8657], ["Li", "4e", 0.3643, 0.0531, 0.9166], ["Li", "4e", 0.4291, 0.0037, 0.3236], ["Ho", "4e", 0.4194, 0.6903, 0.8475], ["B", "4e", 0.0599, 0.6155, 0.6892], ["B", "4e", 0.2147, 0.1213, 0.5001], ["B", "4e", 0.4145, 0.6354, 0.3381], ["O", "4e", 0.0363, 0.0884, 0.4141], ["O", "4e", 0.0782, 0.6987, 0.7292], ["O", "4e", 0.1076, 0.0788, 0.9241], ["O", "4e", 0.2237, 0.5685, 0.7711], ["O", "4e", 0.2409, 0.2032, 0.5581], ["O", "4e", 0.3526, 0.6854, 0.1648], ["O", "4e", 0.3818, 0.0744, 0.5401], ["O", "4e", 0.4104, 0.5525, 0.3238], ["O", "4e", 0.491, 0.674, 0.5289]], "relaxed_in": "r²SCAN", "starting_structure": "a measured one from the Crystallography Open Database"}, "values": {"host_band_gap_eV": 6.59, "stable_charges": [1, -1], "transition_levels": [{"charges": "+1/-1", "above_valence_band_eV": 3.59, "below_conduction_band_eV": 3.0}], "formation_energy_with_fermi_level_at_valence_band_top_eV": {"+1": -1.75, "-1": 5.43}, "formation_energy_with_fermi_level_in_mid_gap_eV": 1.54, "growth_for_these_energies": {"favours_the_defect": "most", "chemical_potentials_from_elements_at_0_K_eV": {"H": -0.71}, "in_equilibrium_with": ["H₂ gas at 1000 K and 1 bar"]}}, "ground_state": {"method": "r²SCAN", "program": "our DFT code", "energy_above_hull_meV_per_atom": 2, "magnetic_order_without_4f_moments": "none"}, "notes_on_the_results": {"notes": ["The level (+1/−1) takes more than one electron at once (negative U), and there the charge 0 lies 1.18 eV higher.", "At a charge of +1, it has 1 O at 1.01 Å, and one Li atom has moved 0.8 Å away from it. At a charge of −1, it has 1 B at 1.29 Å.", "With the Fermi level at the valence-band top, the formation energy is 3.02 eV at a charge of 0. By these runs that charge is never stable.", "H₂ is taken as no richer than at 1000 K and 1 bar, and all else is at 0 K. Steam and hydrogen's other gaseous compounds are counted only as solids at 0 K, so in a crystal that hydrogen reduces easily the true formation energy is higher. With the Fermi level less than 1.75 eV above the valence-band top, or less than 1.16 eV below the conduction-band bottom, its energy is below zero, so it would form until it had pushed the Fermi level back."]}, "run_times": {"this_property": ["Our DFT code, r²SCAN single point (76 atoms, 16 k-points): 13 s on 16 vCPUs (AMD EPYC).", "Our DFT code, HSE06 single point (76 atoms, 10 k-points): 3.0 min on 32 vCPUs (AMD EPYC).", "Our DFT code, r²SCAN single point with band energies (76 atoms, 24 k-points, bands at 4 k-points): 19 s on 16 vCPUs (AMD EPYC).", "Our DFT code, r²SCAN DFPT Γ-point phonons, permittivity and Born charges with their ground state (76 atoms, 16 k-points): 1.8 h on 16 vCPUs (AMD EPYC).", "pydefect, finite-size charge corrections, 11 runs: 3 to 4 s each on 4 vCPUs (AMD EPYC), summing to 38 s.", "Its runs, timed or not, include those on the perfect crystal, and any on an element, but not those behind its hull of competing phases."]}}